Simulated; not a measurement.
{"step": "H in the N vacancy → the vacancy + H on a nearby anion, in a cell of charge +2", "site": "a vacancy of N", "place": "1.5 Å into the Al₀.₂₅Ga₀.₇₅N from interface 1, the Ga face, (0001), of Al₀.₂₅Ga₀.₇₅N under Al₂O₃", "stack": "Al₂O₃ on Al₀.₂₅Ga₀.₇₅N(0001)", "series": ["the reactions of one N vacancy (at N122, a vacancy of N) in a stack of Al₂O₃ on Al₀.₂₅Ga₀.₇₅N(0001), by the reagent", "the step H in the N vacancy → the vacancy + H on a nearby anion, in a cell of charge +2, at the N vacancy of Al₀.₂₅Ga₀.₇₅N in a stack of Al₂O₃ on Al₀.₂₅Ga₀.₇₅N(0001), by its depth at interface 1, the Ga face, (0001), of Al₀.₂₅Ga₀.₇₅N under Al₂O₃"], "model": "The clean cell has 285 atoms and is 11.5 × 11.5 Å in the plane. It repeats 13 Å of Al₀.₂₅Ga₀.₇₅N and 11 Å of amorphous Al₂O₃, with no vacuum. The cell is a periodic stack of 13 Å of Al₀.₂₅Ga₀.₇₅N(0001), at GaN's r²SCAN lattice in the plane, and 11 Å of amorphous Al₂O₃, of about 3.2 g/cm³. The alloy's Al atoms lie at random, while its band edges are those of an ordered crystal. The channel's two faces have 12 N–Al, 10 Ga–O, 4 Al–O, 3 N–H and 1 Ga–H bonds. The film has just enough oxygen to close every shell. The learned potentials NEP89 and PET-MAD melted the film and cooled it over about 110 ps, with restraints that kept the faces' chosen bonds, the layers and a small dipole, and hindered its crystallising. It was chosen from several such quenches for a clean gap and a weak field in the channel, in r²SCAN, as Al₂O₃ on GaN(0001), whose elements were then changed. r²SCAN made and undid 24 defects in it, to let it settle, and relaxed its atoms and its period. A real interface has many local structures, and this is only one model. The disorder of so small a cell leaves a built-in field of about 0.6 V/nm in the film, in HSE06, which shifts its levels with depth. The Al₂O₃ has partly ordered, following the crystal, with its O in five planes, so it is no true glass, though its band edges are taken as the glass's.", "method": "Plane-wave PAW DFT in our DFT code, with waves that fade out about a cutoff of 510 eV and end at 561, the one k-point (¼, ¼, ¼) and 0.01 eV of Gaussian smearing. A model of springs sketched routes for this step, with its possible partners and the sides from which they meet. A learned potential followed those, and proposed 4 routes. The meta-GGA r²SCAN took a single point at each one's top, and relaxed the ends of each, with all atoms free in a fixed lattice. It ran a climbing-image nudged elastic band of five inner images on 1 of them. The screened hybrid HSE06 then relaxed that route's ends and band again. The values in the double range-separated hybrid HISS are single points on HSE06's structures. A charge's periodic images are removed by this study's own solution of Komsa and Pasquarello's model for layered dielectrics. A band edge is the bulk's in the same functional, lined up by the potential in its layer. Every functional's start, top and end were solved with a search for lower electronic states. This is one step at one site of one model, and another mechanism can be lower. The energies have no vibrations, tunnelling or temperature.", "known_errors": "Against 10 measured activation energies of H₂'s reaction with dangling bonds and of the H's loss, with zero-point terms, HSE06 was 0.35 eV off on average (16% of their size). That missed our marks, but beat predicting no change between like cases. The others' mean misses were: HISS 0.36 eV (17%), r²SCAN 0.39 eV (18%). At the Si and Ge of a channel, its barriers counted from H₂ in the gas were on average 0.33 eV too low (21%), and its energies to free an H atom 0.48 eV too high (18%). Some of the measured barriers count from H₂ dissolved in the oxide, which could move that first error by 0.1 eV (6%) either way. Those are all in Si, SiGe, SiC or SiO₂, and no other material's, passivant's or step's energy was checked. In 162 cases drawn at random, a wider search from another seed found a top over 0.1 eV lower in r²SCAN for 11, by up to 1.05 eV (65% of its barrier). In 124 cases, VASP's r²SCAN barrier on the same structures differed by 0.01 eV on average (0.9%).", "notes": ["In r²SCAN another route's end, with the products placed otherwise, lies 1.33 eV under this one's, so the barrier from there is that much higher.", "The two paths differ in whether O212–Al228 changes, so some of the functionals' spread may come from that."], "conventions": "The reaction energy is the end's less the start's. Each is this route's own local minimum, with the reactants or the products side by side, and their lowest form can lie well under it. Atoms keep their numbers in the clean stack, but for added ones and the site's own H, which follow those, and z runs across the layers. Each near atom is given in one periodic image, so a bond may cross the cell's edge. An IAO charge is an atom's charge in our DFT code's intrinsic atomic orbitals. This thin cell's gap is wider than the bulk's, so it can hold a carrier on atoms that it would leave in a thick layer.", "bonds_in_HSE06": {"broken": ["Ga137–H286", "O158–Al230", "O212–Al228", "O212–Al231"], "formed": ["O158–H286"]}, "barrier_eV": {"HSE06": 1.8, "HISS": 1.98, "r²SCAN": 1.84}, "reverse_barrier_eV": {"HSE06": 0.99, "HISS": 1.09, "r²SCAN": 0.81}, "reaction_energy_eV": {"HSE06": 0.81, "HISS": 0.88, "r²SCAN": 1.03}, "agreement_of_the_functionals": {"spread_of_the_barrier": "0.18 eV, or 10% of HSE06's barrier", "all_give_the_reaction_energy_one_sign": true}, "paths": {"HSE06": {"distance_along_it_angstrom": [0.0, 0.74, 1.52, 2.09, 2.64, 3.33, 3.89], "uncorrected_energy_eV": [0.0, 0.47, 1.81, 1.21, 0.98, 0.86, 0.85], "lengths_angstrom": {"Ga137–H286": [1.85, 1.77, 2.06, 2.4, 2.61, 3.03, 3.29], "Al143–H286": [2.43, 2.28, 2.04, 2.09, 2.21, 2.32, 2.45], "O158–Al230": [2.04, 2.46, 2.75, 2.79, 2.82, 2.96, 3.01], "O158–H286": [2.87, 2.26, 1.33, 0.98, 0.96, 0.97, 0.99], "O212–Al228": [2.27, 2.26, 2.17, 2.13, 2.16, 2.29, 2.6], "O212–Al231": [2.03, 2.21, 2.34, 2.44, 2.55, 2.74, 2.77]}}, "r²SCAN": {"distance_along_it_angstrom": [0.0, 0.49, 0.97, 1.56, 2.13, 2.66, 3.29], "uncorrected_energy_eV": [0.0, 0.16, 0.82, 1.85, 1.35, 1.16, 1.06], "lengths_angstrom": {"Ga137–H286": [1.83, 1.77, 1.81, 2.08, 2.42, 2.63, 2.95], "Al143–H286": [2.47, 2.32, 2.19, 2.03, 2.1, 2.21, 2.28], "O158–Al230": [2.03, 2.21, 2.46, 2.67, 2.74, 2.78, 2.94], "O158–H286": [2.88, 2.54, 2.03, 1.32, 0.99, 0.97, 0.96], "O212–Al231": [2.03, 2.07, 2.17, 2.24, 2.35, 2.49, 2.69]}}}, "hydrogen's_vibrations_in_r²SCAN": {"moving_atoms_with_all_others_held": ["H286"], "harmonic_modes_per_cm": {"start": [711, 787, 965], "top": ["1291i", 838, 1254], "end": [671, 913, 3576]}, "zero_point_energy_to_add_eV": {"barrier": {"H": -0.023, "D": -0.016}, "reverse_barrier": {"H": -0.19, "D": -0.135}, "reaction_energy": {"H": 0.167, "D": 0.118}}}, "rates": {"about": "Estimates as (kT/h) exp(−barrier/kT), with any zero-point term above, and with no entropy or tunnelling. They are for atoms that already lie as at that end, so the supply of a reactant isn't in them. A barrier under 0.15 eV has none, nor has a path with no top between its ends, or an end that is held or that lies over a dip. The isotope ratio is from the harmonic partition functions of the modes above. An error of 0.1 eV is a factor of 18 at 125 °C, and of 6 at 400 °C.", "forward at 125 °C": {"log10_per_second": {"HSE06": -9.6, "HISS": -11.9, "r²SCAN": -10.1}, "spread_in_decades": 2.3, "rate_over_that_with_D_for_every_moving_H": 1.4}, "forward at 400 °C": {"log10_per_second": {"HSE06": -0.2, "HISS": -1.5, "r²SCAN": -0.5}, "spread_in_decades": 1.3, "rate_over_that_with_D_for_every_moving_H": 1.4}, "reverse at 125 °C": {"log10_per_second": {"HSE06": 2.8, "HISS": 1.5, "r²SCAN": 5.1}, "spread_in_decades": 3.6, "rate_over_that_with_D_for_every_moving_H": 5.4}, "reverse at 400 °C": {"log10_per_second": {"HSE06": 7.2, "HISS": 6.4, "r²SCAN": 8.5}, "spread_in_decades": 2.1, "rate_over_that_with_D_for_every_moving_H": 2.8}}, "electrons_in_HSE06": {"gap of Al₀.₂₅Ga₀.₇₅N, eV": 3.71, "start": {"iao_charges": {"H286": -0.19, "Al143": 1.2, "Ga140": 0.94, "Ga137": 0.87, "Ga107": 0.87, "O158": -0.87}, "localised orbitals over the valence edge of Al₀.₂₅Ga₀.₇₅N": [{"eV": 3.32, "spin": "both", "filling": 0.0, "largest_shares": {"H286": 0.2, "Ga137": 0.15, "Ga140": 0.11, "N126": 0.06}}]}, "top": {"iao_charges": {"H286": 0.17, "Al143": 1.21, "Ga140": 0.81, "Ga137": 0.68, "Ga107": 0.83, "O158": -0.84}, "localised orbitals over the valence edge of Al₀.₂₅Ga₀.₇₅N": [{"eV": -0.55, "spin": "both", "filling": 1.0, "largest_shares": {"H286": 0.16, "O158": 0.12, "Ga137": 0.07, "Ga140": 0.05}}, {"eV": 3.17, "spin": "both", "filling": 0.0, "largest_shares": {"Ga107": 0.23, "H286": 0.13, "Ga137": 0.09, "Ga140": 0.06}}]}, "end": {"iao_charges": {"H286": 0.37, "Al143": 1.06, "Ga140": 0.75, "Ga137": 0.79, "Ga107": 0.67, "O158": -0.78}, "localised orbitals over the valence edge of Al₀.₂₅Ga₀.₇₅N": [{"eV": -0.35, "spin": "both", "filling": 1.0, "largest_shares": {"Ga140": 0.12, "Ga137": 0.1, "Ga107": 0.1, "Al143": 0.09}}, {"eV": 3.18, "spin": "both", "filling": 0.0, "largest_shares": {"Ga137": 0.29, "Ga107": 0.12, "Al143": 0.06, "Ga140": 0.06}}]}}, "ends_in_HSE06": {"start": [{"atom": "H286", "bonds_angstrom": {"Ga137": 1.845}}, {"atom": "Al143", "bonds_angstrom": {"O158": 1.731, "N125": 1.825, "N129": 1.838}, "bond_angles_degrees": [114.8, 119.2, 122.9]}, {"atom": "Ga140", "bonds_angstrom": {"O155": 1.862, "N127": 1.88, "N126": 1.892}, "bond_angles_degrees": [102.2, 115.1, 132.9]}, {"atom": "Ga137", "bonds_angstrom": {"H286": 1.845, "O152": 1.883, "N123": 1.918, "N121": 1.919}, "bond_angles_degrees": [103.3, 106.0, 108.0, 110.3, 111.4, 117.8]}, {"atom": "Ga107", "bonds_angstrom": {"N95": 1.876, "N98": 1.878, "N92": 1.88}, "bond_angles_degrees": [116.7, 118.4, 119.9]}, {"atom": "O158", "bonds_angstrom": {"Al143": 1.731, "Al228": 1.847, "Al230": 2.042}, "bond_angles_degrees": [105.1, 124.5, 129.2]}], "end": [{"atom": "H286", "bonds_angstrom": {"O158": 0.994}}, {"atom": "Al143", "bonds_angstrom": {"O158": 1.776, "N129": 1.827, "N125": 1.842}, "bond_angles_degrees": [103.6, 118.1, 119.5]}, {"atom": "Ga140", "bonds_angstrom": {"N127": 1.917, "O155": 1.936, "N126": 1.955}, "bond_angles_degrees": [97.6, 110.2, 125.0]}, {"atom": "Ga137", "bonds_angstrom": {"O152": 1.9, "N123": 1.914, "N121": 1.918}, "bond_angles_degrees": [102.7, 107.0, 119.5]}, {"atom": "Ga107", "bonds_angstrom": {"N95": 1.921, "N92": 1.931, "N98": 1.938}, "bond_angles_degrees": [109.7, 112.6, 113.4]}, {"atom": "O158", "bonds_angstrom": {"H286": 0.994, "Al143": 1.776, "Al228": 1.839}, "bond_angles_degrees": [93.1, 121.3, 144.7]}]}, "near_atoms_in_HSE06_angstrom": {"start": {"H286": [-0.01, 0.46, -0.95], "O158": [-0.29, -1.34, 1.27], "Al143": [-0.41, -1.86, -0.38], "Ga137": [-1.32, 1.68, -0.48], "Ga140": [1.97, 0.93, -0.49], "O155": [1.38, 1.37, 1.22], "O152": [-1.47, 1.79, 1.39], "Al213": [-0.03, 1.51, 2.4], "Al228": [1.27, -1.36, 2.26], "O212": [-0.22, -0.02, 3.34], "N125": [-2.06, -2.1, -1.12], "N129": [0.96, -2.73, -1.25], "N126": [3.08, -0.45, -1.16], "N121": [-3.0, 1.02, -1.11], "Ga107": [0.07, 0.28, -3.51], "Al230": [-1.78, -0.97, 2.62], "O162": [2.42, -2.19, 1.12], "Al147": [2.7, -2.22, -0.61], "N123": [-0.67, 3.33, -1.22], "O151": [-3.11, -1.41, 1.38], "O171": [2.22, -0.22, 3.21], "N98": [-0.33, -1.53, -3.79], "Ga110": [-2.11, -2.04, -3.09], "Al114": [0.97, -2.76, -3.16], "O278": [1.36, -2.8, 3.26], "Ga142": [0.61, -4.59, -0.65], "Ga139": [-2.6, -3.92, -0.47], "O197": [-2.15, -2.5, 3.51], "Al231": [1.22, 0.1, 4.77]}, "top, those over 0.1 Å from the start": {"H286": [0.0, 0.0, 0.0], "O158": [0.03, -1.04, 0.83], "Al143": [-0.36, -1.92, -0.6], "Ga137": [-1.21, 1.59, -0.5], "Ga140": [1.85, 0.9, -0.54], "Al228": [1.3, -1.27, 2.2], "O212": [-0.29, -0.12, 3.14], "N129": [1.03, -2.82, -1.33], "Al230": [-1.93, -0.9, 2.75], "O278": [1.31, -2.74, 3.2], "Al231": [1.29, 0.1, 4.85]}, "end, those over 0.1 Å from the start": {"H286": [-0.32, -0.67, 1.51], "O158": [0.21, -1.29, 0.94], "Al143": [-0.25, -1.63, -0.74], "Ga140": [1.77, 0.87, -0.64], "O152": [-1.53, 1.9, 1.3], "Al213": [-0.12, 1.56, 2.3], "Al228": [1.56, -1.42, 2.19], "O212": [-0.54, -0.06, 2.91], "N129": [1.07, -2.76, -1.32], "Ga107": [0.1, 0.29, -3.18], "Al230": [-2.12, -0.89, 2.8], "O162": [2.67, -2.26, 1.11], "Al147": [2.79, -2.24, -0.65], "O171": [2.11, -0.17, 3.3], "O197": [-2.25, -2.47, 3.57], "Al231": [1.34, 0.11, 4.95]}}, "run_times": ["r²SCAN relaxation in our DFT code (285 atoms): 55 s on 16 vCPUs (AMD EPYC).", "r²SCAN single point with a search for lower states in our DFT code, 4 runs (285 atoms): 111 to 227 s each on 16 vCPUs (AMD EPYC, Intel Xeon).", "sketches of the reaction's routes from a model of springs: 4 s on 2 vCPUs (AMD EPYC).", "searches for saddles and their ends with a learned potential, and not DFT (285 atoms): 58 s on one shared H100.", "r²SCAN single point in our DFT code, 4 runs (285 atoms): 51 to 91 s each on 16 vCPUs (AMD EPYC, Intel Xeon).", "r²SCAN relaxation of a reaction's end in our DFT code, 8 runs (285 atoms): 62 to 352 s each on 16 vCPUs (AMD EPYC, Intel Xeon).", "r²SCAN elastic band in our DFT code (285 atoms): 787 s on 16 vCPUs (AMD EPYC).", "HSE06 relaxation in our DFT code (285 atoms): 322 s on 16 vCPUs (AMD EPYC).", "HSE06 single point with a search for lower states in our DFT code, 4 runs (285 atoms): 34 to 42 s each on one H200.", "HSE06 relaxation of a reaction's end in our DFT code, 2 runs (285 atoms): 13 to 19 s each on one H200.", "HSE06 elastic band in our DFT code (285 atoms): 84 s on one H200.", "HISS single point with a search for lower states in our DFT code, 4 runs (285 atoms): 49 to 59 s each on one H200.", "r²SCAN displacements of hydrogen in our DFT code, 3 runs (285 atoms): 132 to 230 s each on 16 vCPUs (AMD EPYC, Intel Xeon)."]}